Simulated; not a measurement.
{"formula": "Cs3Mo4O4(PO4)3", "space_group": "P1", "property": "orbital make-up of the electronic states", "method": {"name": "r²SCAN+U (U = 2.7 eV on Mo), with Löwdin's projections of the states", "program": "our DFT code", "known_error": "In our tests on eleven compounds of Cr to Ni, VASP's U, which acts on other orbitals than our DFT code's, gave the d states 1 to 9 points more of the valence edge, in one made the lowest empty state another band's, and moved the d states' centre up by up to 0.4 eV and the anion's p down by up to 0.6 in the five where those were compared, while another choice of orbitals often changes a share by 10 to 60% of itself."}, "notes": ["Our DFT code projects the states on free atoms' orbitals, made orthogonal by Löwdin's method, and our own script averages over energy, so counts and shares are approximate.", "A shell's centre is the mean energy of the middle 80% of its filled states, over all its element's atoms, and its marks are the means around their 10% and 90% points. Its count includes its share of the bonds, so a formally empty shell has one too.", "What a shell has below the lowest energy that is counted, as in the 2s bands of N, O and F, is left out, so its count can be short.", "Energies are from the valence-band top, and states are counted down to −12 eV, or −17 for Cs 5p. A shell may have gaps between its marks, so its centre is a mean and needn't be a level. Weight in a distant band can pull a mark far out, and the centre too.", "The U lowers the filled states of the shell that it acts on and raises the empty ones, so these figures depend on its size.", "The shares of the highest filled and the lowest empty state are means over any states that are degenerate with them. Those within 0.3 eV can differ, since a flatter band nearby can outweigh that state.", "The rest of the states lies in shells that aren't named, such as most elements' outer s, or in no orbital, as between the atoms. Most metals' empty p shells aren't projected on, so their neighbours' counts and shares take in part of that weight.", "The empty d shell of Cs isn't projected on, so the other atoms' shares take in part of that weight.", "These states are calculated without spin–orbit coupling, which would split Cs 5p.", "The remaining notes are on the crystal's structure and ground state.", "In r²SCAN+U, our DFT code puts Mo₂O₃, of which our lists have no measured sample, 0.2 eV per Mo below a mixture of Mo and MoO₂, with the metal at its fitted energy. VASP, whose U acts on other orbitals, puts it 0.1 eV above. So the energy of a reaction in which trivalent Mo changes its valence is unsure by a few tenths of an eV per Mo, which can bear on the energy above the hull.", "The gap in r²SCAN+U may be too narrow, but a U on Mo or W can also open a gap in a crystal that is really a metal.", "r²SCAN+U can choose the wrong magnetic order, or give one to a crystal that really has none.", "With a U, an order of the d orbitals can distort a crystal far more than it really does."], "caution": "The crystal's structure or ground state is in some doubt; see the notes after the results.", "structure": {"cell": {"a": 7.985, "b": 8.007, "c": 8.03, "alpha": 90.59, "beta": 91.02, "gamma": 91.09}, "sites": [["Cs", "1a", 0, 0, 0], ["Cs", "1a", 0.0137, 0.496, 0.4864], ["Cs", "1a", 0.5034, 0.9932, 0.4925], ["Mo", "1a", 0.371, 0.6316, 0.8709], ["Mo", "1a", 0.3743, 0.3668, 0.1326], ["Mo", "1a", 0.6385, 0.3639, 0.8665], ["Mo", "1a", 0.6432, 0.6349, 0.1415], ["P", "1a", 0.0066, 0.497, 0.9975], ["P", "1a", 0.5067, 0.9979, 0.0012], ["P", "1a", 0.5089, 0.498, 0.5038], ["O", "1a", 0.1074, 0.3793, 0.1092], ["O", "1a", 0.1162, 0.6027, 0.877], ["O", "1a", 0.3826, 0.6283, 0.1232], ["O", "1a", 0.3868, 0.0998, 0.1078], ["O", "1a", 0.3892, 0.3792, 0.8686], ["O", "1a", 0.3943, 0.6106, 0.6074], ["O", "1a", 0.3935, 0.884, 0.8834], ["O", "1a", 0.3948, 0.381, 0.3962], ["O", "1a", 0.6168, 0.1015, 0.8823], ["O", "1a", 0.6204, 0.3808, 0.6118], ["O", "1a", 0.6201, 0.6206, 0.8806], ["O", "1a", 0.6247, 0.9008, 0.1169], ["O", "1a", 0.6295, 0.6108, 0.4062], ["O", "1a", 0.6372, 0.3738, 0.1117], ["O", "1a", 0.8951, 0.3833, 0.8803], ["O", "1a", 0.9107, 0.6186, 0.1071]], "relaxed_in": "r²SCAN+U (U = 2.7 eV on Mo)", "starting_structure": "a calculated one from the Open Quantum Materials Database"}, "values": {"filled_shells": {"Cs 5p": {"electrons_per_atom": 6.0, "centre_eV": -8.35, "lower_mark_eV": -8.5, "upper_mark_eV": -8.0}, "Mo 4d": {"electrons_per_atom": 3.9, "centre_eV": -3.36, "lower_mark_eV": -7.0, "upper_mark_eV": -0.3}, "P 3p": {"electrons_per_atom": 1.0, "centre_eV": -6.8, "lower_mark_eV": -7.6, "upper_mark_eV": -4.0}, "O 2p": {"electrons_per_atom": 5.0, "centre_eV": -4.37, "lower_mark_eV": -7.6, "upper_mark_eV": -2.2}}, "shares_within_0.3_eV_of_the_valence_band_top_percent": {"Mo 4d": 55, "O 2p": 41, "P 3p": 1, "the rest": 3}, "shares_within_0.3_eV_of_the_conduction_band_bottom_percent": {"Mo 4d": 71, "O 2p": 24, "P 3p": 1, "the rest": 4}, "shares_of_the_highest_filled_state_percent": {"Mo 4d": 52, "O 2p": 45, "the rest": 3}, "shares_of_the_lowest_empty_state_percent": {"Mo 4d": 74, "O 2p": 20, "P 3p": 1, "the rest": 5}, "other_spins_edge_below_the_valence_band_top_eV": 0.31, "other_spins_edge_above_the_conduction_band_bottom_eV": 1.16, "top_and_bottom_have_opposite_spins": false}, "ground_state": {"method": "r²SCAN+U", "program": "our DFT code", "energy_above_hull_meV_per_atom": 21, "magnetic_order": "ferrimagnetic"}, "notes_on_the_results": {"notes": ["The highest energy at which Cs 5p holds most of the states is −8.14 eV, and the next band begins 0.50 eV above that.", "The remaining notes are on the crystal's structure and ground state.", "The crystal's relaxation began in space group P-43m with 26 atoms in the primitive cell, and didn't keep that symmetry.", "Against the structure on which the magnetic orders were first compared, the lowest one's relaxation shifts atoms by up to 0.08 Å.", "The electrons with a U may settle in several states, and this is the lowest that a search found in this cell.", "A U works against bonds between atoms of Mo or W, and favours moments in their place. In this crystal, atoms of Mo or W have moments, and their polyhedra share edges or faces. Not all such neighbours really bond. But if these do, their moments, their couplings and the gap may be false, and a form with shorter bonds may be more stable. An oxide may also seem much more stable than it is: of 36 with such moments, the U lowered the energy above the hull in 28, and by over 100 meV per atom in 11."]}, "run_times": {"this_property": ["Our DFT code, r²SCAN+U single point with density of states (26 atoms, 36 k-points, 7×7×7 k-mesh for the density of states, spin-polarised): 17 min on 16 vCPUs (Intel Xeon)."]}}